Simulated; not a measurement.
{"formula": "BaAgAuSnSe4", "space_group": "C2", "property": "Raman spectrum", "method": {"name": "harmonic modes at Γ, from force constants by displacements in r²SCAN+rVV10, and Born charges and Raman tensors by perturbation theory in r²SCAN, with Placzek's formula for a powder's areas at 532 nm and 300 K, off resonance", "program": "The DFT code, with our own scripts for the modes, their symmetries and their areas", "known_error": "In our tests on 40 insulators, half of 110 measured Raman lines were met within 1.4%, and nine in ten within 7%."}, "notes": ["Strongest means of largest area. Widths aren't calculated, and a narrow line may stand taller.", "Only a few kinds of bond are examined in naming a mode's motion, so it may also stretch others.", "Stability away from Γ wasn't calculated.", "The values leave out spin–orbit coupling.", "The remaining notes are on the crystal's structure and ground state.", "r²SCAN+rVV10 puts Cu's and Ag's filled d levels too high, so such a compound's gap is typically 0.6 to 1.1 eV too narrow, and can close."], "caution": "Some of these results are doubtful; see the notes after them.", "values": {"lines_allowed_by_symmetry": 21, "strongest_line_cm-1": null, "strongest_line_percent_of_area": null, "strongest_line_efficiency_1e-9_per_cm_per_sr": null, "total_efficiency_1e-9_per_cm_per_sr": null, "lines": [{"frequency_cm-1": 32, "symmetry": "B", "area_percent_of_strongest": null, "kinetic_energy_and_motion": "Ba 36%, Se 30%, Au 20%"}, {"frequency_cm-1": 35, "symmetry": "B", "area_percent_of_strongest": null, "kinetic_energy_and_motion": "Ba 54%, Se 26%"}, {"frequency_cm-1": 42, "symmetry": "B", "area_percent_of_strongest": null, "kinetic_energy_and_motion": "Ag 68%, Au 20%"}, {"frequency_cm-1": 48, "symmetry": "A", "area_percent_of_strongest": null, "kinetic_energy_and_motion": "Au 33%, Ag 29%, Ba 20%"}, {"frequency_cm-1": 58, "symmetry": "B", "area_percent_of_strongest": null, "kinetic_energy_and_motion": "Au 33%, Se 26%, Sn 20%"}, {"frequency_cm-1": 63, "symmetry": "B", "area_percent_of_strongest": null, "kinetic_energy_and_motion": "Se 32%, Ag 23%, Au 21%"}, {"frequency_cm-1": 83, "symmetry": "A", "area_percent_of_strongest": null, "kinetic_energy_and_motion": "Ba 41%, Sn 26%, Se 24%"}, {"frequency_cm-1": 89, "symmetry": "A", "area_percent_of_strongest": null, "kinetic_energy_and_motion": "Ag 49%, Au 42%"}, {"frequency_cm-1": 92, "symmetry": "B", "area_percent_of_strongest": null, "kinetic_energy_and_motion": "Se 68%, Ba 22%"}, {"frequency_cm-1": 94, "symmetry": "B", "area_percent_of_strongest": null, "kinetic_energy_and_motion": "Se 47%, Sn 36%"}, {"frequency_cm-1": 103, "symmetry": "A", "area_percent_of_strongest": null, "kinetic_energy_and_motion": "Se 96%"}, {"frequency_cm-1": 111, "symmetry": "B", "area_percent_of_strongest": null, "kinetic_energy_and_motion": "Se 67%, Ba 33%"}, {"frequency_cm-1": 126, "symmetry": "A", "area_percent_of_strongest": null, "kinetic_energy_and_motion": "Se 71%, Ba 21%"}, {"frequency_cm-1": 139, "symmetry": "A", "area_percent_of_strongest": null, "kinetic_energy_and_motion": "Se 98%"}, {"frequency_cm-1": 181, "symmetry": "A", "area_percent_of_strongest": null, "kinetic_energy_and_motion": "Se 99%; stretches Au–Se"}, {"frequency_cm-1": 189, "symmetry": "A", "area_percent_of_strongest": null, "kinetic_energy_and_motion": "Se 100%; stretches Sn–Se"}, {"frequency_cm-1": 199, "symmetry": "B", "area_percent_of_strongest": null, "kinetic_energy_and_motion": "Ag 51%, Se 46%"}, {"frequency_cm-1": 213, "symmetry": "B", "area_percent_of_strongest": null, "kinetic_energy_and_motion": "Se 58%, Au 35%; stretches Au–Se"}, {"frequency_cm-1": 225, "symmetry": "B", "area_percent_of_strongest": null, "kinetic_energy_and_motion": "Se 60%, Sn 38%; stretches Sn–Se"}, {"frequency_cm-1": 235, "symmetry": "A", "area_percent_of_strongest": null, "kinetic_energy_and_motion": "Se 57%, Sn 43%; stretches Sn–Se"}, {"frequency_cm-1": 238, "symmetry": "B", "area_percent_of_strongest": null, "kinetic_energy_and_motion": "Se 60%, Sn 38%; stretches Sn–Se"}], "optical_modes_by_where_symmetry_allows_them": {"Raman and infrared": "9A + 12B"}, "mean_electronic_permittivity": 7.37}, "structure": {"cell": {"a": 10.157, "b": 8.412, "c": 7.007, "beta": 130.7}, "sites": [["Ag", "2a", 0, 0, 0], ["Ba", "2b", 0, 0.3293, 0.5], ["Au", "2a", 0, 0.6582, 0], ["Sn", "2b", 0, 0.8307, 0.5], ["Se", "4c", 0.189, 0.6562, 0.896], ["Se", "4c", 0.1906, 0.0087, 0.4785]], "relaxed_in": "r²SCAN+rVV10", "starting_structure": "a calculated one from the Open Quantum Materials Database"}, "ground_state": {"method": "r²SCAN+rVV10", "program": "dft", "energy_above_hull_meV_per_atom": 13, "magnetic_order": "none"}, "notes_on_the_results": {"notes": ["In r²SCAN+rVV10 the least direct gap is only 0.57 eV, under our limit of 0.7 eV, below which a response of third order depends strongly on the gap, and may not be converged. So the lines' areas are unsettled, and nothing that rests on them counts as a value.", "Its lines under 50 cm⁻¹ aren't counted among the strongest, in the shares or in the efficiencies. They lie close to the laser's own line, and their areas go nearly as the inverse square of an unsure frequency. As calculated, and in percent of the strongest line above 50 cm⁻¹, those areas are 2 at 32, 4 at 35, 78 at 42 and 10 at 48 cm⁻¹.", "By the unsettled areas, the line of largest area above 50 cm⁻¹, at 189 cm⁻¹ and of symmetry A, has an efficiency of 7765 × 10⁻⁹ per cm and steradian, and 33% of the area of all the transverse lines above 50 cm⁻¹. Together, they have 23506 × 10⁻⁹ per cm and steradian.", "The line at 181 cm⁻¹ is 81% as strong as the strongest, so a small error could make them change places.", "In the vibration at 189 cm⁻¹, with the largest move of an atom taken as 0.1 Å, the first-order changes of length include +0.06 Å for Au–Se (2.46 Å long), −0.09 to −0.07 Å for Sn–Se (2.53 to 2.57 Å long, and changing most at 2.57) and −0.01 to +0.05 Å for Ba–Se (3.38 to 3.55 Å long, and changing most at 3.55).", "For the three strongest lines above 50 cm⁻¹ by the unsettled areas, the sites with at least 15% of the kinetic energy are: Se1 (66%) and Se2 (34%) in the A line at 189 cm⁻¹; Se1 (92%) in the A line at 181 cm⁻¹; Se2 (97%) in the A line at 139 cm⁻¹. An element's sites are numbered in the structure's order.", "With a least direct gap of only 0.57 eV in r²SCAN+rVV10, the Raman strengths are rough, and in our test a gap of 1.2 eV gave ZnO the wrong strongest line. They grow fast as a gap narrows, so any error in the gap shows in them, and a laser of 2.33 eV that is near the real gap, or above it, gives other strengths, by resonance.", "Polar modes are given at their transverse frequencies, with only the Raman area that is scattered within about 15 cm⁻¹ of those. Their longitudinal and oblique waves scatter at other frequencies, up to 248 cm⁻¹, and are left out of the lines, the total and the shares."]}, "run_times": {"this_property": ["r²SCAN+rVV10 finite-difference Γ-point phonons with their ground state (8 atoms, 180 k-points): 3.0 min on 16 vCPUs (AMD EPYC).", "r²SCAN DFPT permittivity and Born charges with their ground state (8 atoms, 180 k-points, further k-points of its own for the field's response): 2.0 min on 16 vCPUs (AMD EPYC).", "r²SCAN DFPT Raman tensors and χ⁽²⁾ with their ground state (8 atoms, 4×4×4 k-mesh, 294-point k-mesh for the density and further k-points of its own for the field's response): 6.2 min on 16 vCPUs (AMD EPYC).", "Together these used 3.0 vCPU-hours."]}}